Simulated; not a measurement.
{"formula": "Cs2ScPu3O12", "space_group": "R-3m", "property": "relaxed structure and formation energy", "method": {"name": "r²SCAN", "program": "dft", "known_error": "On compounds of Pa to Cm in our tests, with or without rVV10, it missed over 50 measured formation enthalpies by 0.07 to 0.08 eV per atom and 147 volumes by 2.2% on average."}, "notes": ["A learned potential took the relaxation's first steps, and DFT finished it. No distortion of lower symmetry was looked for, except any that an order of spins or orbitals brings, so the crystal may be unstable against one.", "The values with spin–orbit coupling rest on a further run, with no atom moved and the spins started along c. All the others leave it out. With Pa to Cm we haven't tested the coupling's effect on the formation energy against measurement, and it can differ much between functionals and between programs.", "The hull is built from a list of measured and predicted phases of these elements, in the same method. Most of those were relaxed by a learned potential and then loosely by DFT, which in a few left the potential's cell as it was.", "In our tests the cohesive energies of 22 transition metals missed by 0.4 eV per atom on average, and a compound carries its elements' errors in proportion.", "In our tests the cohesive energies of Th to Cm missed by up to 1 eV per atom.", "The density takes Pu's mass number as 244.", "A label such as O1 counts that element's sites, in the structure's order.", "The formation energy is relative to bcc Cs, hcp Sc (ferromagnetic in r²SCAN, unlike the real metal; the moments lower that metal by about 40 meV per Sc atom), distorted δ-Pu (not its usual form, antiferromagnetic in r²SCAN, unlike the real metal) and O₂ molecules.", "Our list of phases has no other structure of this formula, so none was compared.", "A partly filled 5f shell has several states in r²SCAN, and a calculation can end in one that is up to 0.1 eV per atom above the lowest, with another gap and another ranking of the magnetic orders.", "The moments on plutonium are the spins alone, without the orbital moment, which opposes the spin and is usually as large or larger. The real moments on plutonium, and their order, may be quite different, or they may vanish.", "Plutonium has no stable isotope, so this crystal is radioactive.", "With spin–orbit coupling a gap in r²SCAN is usually too narrow, so it needn't be nearer the real one than the gap without.", "r²SCAN can choose the wrong magnetic order, or give one to a crystal that really has none."], "values": {"formation_energy_eV_per_atom": -2.698, "energy_above_hull_meV_per_atom": 48, "cohesive_energy_eV_per_atom": 5.43, "band_gap_eV": 0.89, "gap_is_direct": false, "least_direct_gap_eV": 0.9, "density_g_per_cm3": 6.38, "volume_Å3_per_atom": 17.85, "magnetic_order": "ferrimagnetic", "kind_of_order_is_decided_in_this_method": true, "net_moment_μB_per_formula_unit": 3.0, "formation_energy_with_spin_orbit_eV_per_atom": -2.786, "band_gap_with_spin_orbit_eV": 0.69, "dimensions_of_bonding": 3, "is_polar": false, "nearest_neighbours_Å": {"Pu–O": 1.9, "Sc–O": 2.09, "Cs–O": 3.35}, "neighbours": {"Cs": "18 O at 3.35 to 4.00 Å", "Sc": "6 O at 2.09 Å [ScO₆ octahedron]", "Pu": "6 O (2 at 1.90 and 4 at 2.10 Å) [PuO₆ octahedron, uneven bonds]", "O1": "2 Pu at 2.10 Å (139° apart) and 3 Cs (1 at 3.35, 1 at 3.72 and 1 at 3.90 Å)", "O2": "1 Pu at 1.90 Å, 1 Sc at 2.09 Å and 1 Cs at 3.39 Å"}, "shortest_distances_of_other_pairs_Å": {"Sc–Pu": 3.76, "Pu–Pu": 3.94}, "lowest_mixture_of_other_formulas": [{"formula": "CsPuO4", "space_group": "P2_1/c", "share_of_atoms": 0.667, "formation_energy_eV_per_atom": -2.418, "structure_is_by_analogy": true}, {"formula": "PuO2", "space_group": "Fm-3m", "share_of_atoms": 0.167, "formation_energy_eV_per_atom": -3.581, "structure_is_from": "the Materials Project"}, {"formula": "Sc2O3", "space_group": "Ia-3", "share_of_atoms": 0.139, "formation_energy_eV_per_atom": -3.857, "structure_is_from": "the Materials Project"}, {"formula": "O2", "space_group": "C2/m", "share_of_atoms": 0.028, "formation_energy_eV_per_atom": -0.028, "structure_is_from": "the Materials Project"}], "energy_above_that_mixture_meV_per_atom": 48}, "structure": {"cell": {"a": 7.874, "c": 17.954}, "sites": [["Cs", "6c", 0, 0, 0.3744], ["Sc", "3a", 0, 0, 0], ["Pu", "9d", 0.5, 0, 0.5], ["O", "18h", 0.1271, 0.8729, 0.1913], ["O", "18h", 0.1272, 0.8728, 0.9351]], "relaxed_in": "r²SCAN", "before_relaxation": {"source": "a calculated one from the Alexandria database", "space_group": "R-3m", "cell": {"a": 7.91, "c": 18.237}, "sites": [["Cs", "6c", 0, 0, 0.3733], ["Sc", "3a", 0, 0, 0], ["Pu", "9d", 0.5, 0, 0.5], ["O", "18h", 0.1263, 0.8737, 0.1907], ["O", "18h", 0.1278, 0.8722, 0.9353]]}}, "notes_on_the_results": {"notes": ["Through its 6 O, Sc shares corners with 6 Pu. Through its 6 O, Pu shares corners with 2 Sc and 4 Pu (Pu–O–Pu 139°). That count leaves out Cs.", "In its magnetic order, a distortion strains the crystal by up to 0.8% and shifts atoms by up to 0.09 Å, which is averaged out in the structure that is given. Before that averaging, 2/3 of Pu has 6 O (2 at 1.89, 2 at 2.10 and 2 at 2.19 Å) and 1/3 has 6 O (2 at 1.94 and 4 at 2.02 Å).", "The band gap is indirect, from a point near k = (0.2, 0.2, 0) to Γ. Both edges of the gap belong to the majority spin. The least direct gap within one spin lies at Γ. r²SCAN puts the filled 5f levels of plutonium too high and the empty ones too low, so the real gap may be much wider than r²SCAN's, as it was by 1.5 to 2 eV in our tests of three dioxides. Here k is in the reciprocal axes of the conventional cell."]}, "run_times": {"relaxation_and_ground_state": ["The learned potential PET-OMat, first guess at the structure, which DFT may not use (18 atoms): 11 s on 4 vCPUs (Intel Xeon).", "r²SCAN single point, 3 runs (18 atoms): from 16 s (108 k-points, light settings) to 54 s (3×3×3 k-mesh, spin-polarised) on 4 vCPUs, summing to 97 s.", "r²SCAN single point, 20 runs (spin-polarised): from 17 s (18 atoms, 108 k-points, light settings) to 9.9 min (36 atoms, 54 k-points, light settings) on 16 vCPUs, summing to 47 min.", "r²SCAN relaxation, 4 runs (spin-polarised): from 85 s (18 atoms, 5×5×5 k-mesh, 3 steps) to 23 min (36 atoms, 32 k-points, 9 steps) on 16 vCPUs (Intel Xeon), summing to 31 min.", "r²SCAN single point with band energies, 3 runs (18 atoms, spin-polarised): from 18 s (48 k-points, bands at 17 k-points) to 87 s (5×5×5 k-mesh, bands at 136 k-points) on 16 vCPUs, summing to 2.9 min.", "r²SCAN+SOC single point with band energies, 2 runs (18 atoms, 48 k-points): 4.1 min (bands at 17 k-points) and 11 min (with a search for the band edges over many further k-points) on 16 vCPUs (Intel Xeon).", "Together these used 26 vCPU-hours."]}}